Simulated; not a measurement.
{"formula": "RbBiBe2F8", "space_group": "R32", "property": "Bader charges", "method": {"name": "r²SCAN, with Bader's analysis of the density", "program": "our DFT code", "known_error": "In our tests on over 100 crystals, our DFT code's and VASP's mean charges of an element differed by 0.01 e in the median, and by about 0.3 e at most, in perchlorates, where our DFT code's match a calculation with all the electrons."}, "notes": ["Sites are numbered by element in the order of the structure's list, and are given only where an element's atoms differ by 0.05 e or more.", "A Bader charge is not an oxidation state: in a salt it's usually smaller, and in an alloy it also counts how the atoms share the space.", "Our own script averages the atoms' charges, and gives any maximum of the density on a bond between two like atoms of a non-metal or metalloid to those atoms.", "The values leave out spin–orbit coupling.", "The remaining notes are on the crystal's structure and ground state.", "Without spin–orbit coupling, the gap in r²SCAN of a compound of Pb, Bi or Po can be far wider than the real one, as it is in PbTe and Bi₂Te₃.", "With spin–orbit coupling a gap in r²SCAN is usually too narrow, so it needn't be nearer the real one than the gap without."], "structure": {"cell": {"a": 4.959, "c": 25.081}, "sites": [["Rb", "3a", 0, 0, 0], ["Bi", "3b", 0, 0, 0.5], ["Be", "6c", 0, 0, 0.2478], ["F", "6c", 0, 0, 0.3065], ["F", "18f", -0.0064, 0.2901, 0.2232]], "relaxed_in": "r²SCAN", "starting_structure": "a calculated one from the Alexandria database"}, "values": {"mean_charges_e": {"Rb": 0.93, "Bi": 2.32, "Be": 1.78, "F": -0.85}, "charges_of_unlike_sites_e": {"F1": -0.89, "F2": -0.84}, "mean_basin_volumes_Å3": {"Rb": 26.4, "Bi": 17.6, "Be": 1.3, "F": 16.1}}, "ground_state": {"method": "r²SCAN", "program": "our DFT code", "energy_above_hull_meV_per_atom": 57, "magnetic_order": "none"}, "run_times": {"this_property": ["Our DFT code, r²SCAN single point with Bader charges (12 atoms, 256 k-points): 19 s on 4 vCPUs (Intel Xeon)."]}}